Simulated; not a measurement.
{"formula": "AgCdInCl6", "space_group": "P-31c", "property": "Bader charges", "method": {"name": "r²SCAN+rVV10, with Bader's analysis of the density", "program": "our DFT code", "known_error": "In our tests on over 100 crystals, our DFT code's and VASP's mean charges of an element differed by 0.01 e in the median, and by about 0.3 e at most, in perchlorates, where our DFT code's match a calculation with all the electrons."}, "notes": ["A Bader charge is not an oxidation state: in a salt it's usually smaller, and in an alloy it also counts how the atoms share the space.", "Our own script averages the atoms' charges, and gives any maximum of the density on a bond between two like atoms of a non-metal or metalloid to those atoms.", "The remaining notes are on the crystal's structure and ground state.", "r²SCAN+rVV10 puts Cu's and Ag's filled d levels too high, so such a compound's gap is typically 1 to 2 eV too narrow, and can close."], "structure": {"cell": {"a": 6.539, "c": 11.85}, "sites": [["Ag", "2b", 0, 0, 0], ["Cd", "2c", "1/3", "2/3", 0.25], ["In", "2d", "2/3", "1/3", 0.25], ["Cl", "12i", 0.011, 0.3548, 0.6275]], "relaxed_in": "r²SCAN+rVV10", "starting_structure": "a calculated one from the Alexandria database"}, "values": {"mean_charges_e": {"Ag": 0.67, "Cd": 1.22, "In": 1.74, "Cl": -0.61}, "mean_basin_volumes_Å3": {"Ag": 19.6, "Cd": 15.7, "In": 13.6, "Cl": 28.4}}, "ground_state": {"method": "r²SCAN+rVV10", "program": "our DFT code", "energy_above_hull_meV_per_atom": 5, "magnetic_order": "none"}, "run_times": {"this_property": ["Our DFT code, r²SCAN+rVV10 single point with Bader charges (18 atoms, 144 k-points): 15 s on 16 vCPUs (Intel Xeon)."]}}